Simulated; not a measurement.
{"material": "amorphous SiO₂/largely crystalline HfO₂ with an oxide layer of 75% Pm and 25% W", "family": "dipole layers between amorphous silica and largely crystalline hafnia", "design": {"dopant": "W", "codopant": "Pm", "share": 75}, "added_cations_1e14_per_cm2": {"Pm": 5.44, "W": 1.81}, "method": "Learned potentials made this structure. NEP89 quenched the two films, and PET-MAD relaxed them, and then, with every mass set to 25 u, melted the middle of the stack at 5000 K, held it at 3200 K for 4.5 ps, cooled it to 1400 K in 9 ps and then to 100 K, and relaxed it. r²SCAN in our DFT code at 500 eV (PAW, Γ point, dipole correction) then relaxed it for up to 12 steps, towards 0.12 eV/Å. Atoms tagged 0 stayed where the potentials put them, and those tagged 2 moved as one body. The undoped stacks' and crystalline oxides' values were calculated beforehand in our DFT code, with the same PAW files. A threshold shift is the vacuum step of a blank, which is the same stack with a layer of HfO₂, less this stack's. The learned potential is poor for open 4f shells, so it melted La in place of Pm, and only the DFT relaxation tells the two apart. There Pm is trivalent, with its 4f electrons held in the core, so their levels are left out of the gap.", "check_against_measurements": "This method missed its check: for six elements, differences between mean shifts were 0.32 V off, where 0.25 was allowed and predicting no change gives 0.44. That supports a large change's direction, and not its size. The other quantities are unchecked. No measured shift was compared for Pm. No measured shift was compared for W.", "limits": "There is no silicon channel, gate metal or fixed charge, and the layer was put at the interface by hand. The potentials have no explicit long-range electrostatics. PET-MAD's energies favour large dipoles more than r²SCAN's do, so it probably exaggerates differences between layers. The slab's free faces can set its gap. The melt's height is fixed by an assumed volume for each oxide, which the added thickness mostly repeats.", "note": "This is one small glass. Its step scatters from glass to glass by 0.6 to 1.2 V, depending on the layer, so only the mean of many is a prediction. A state's shares are as our DFT code divides it among the atoms, and another division would give other shares.", "caution": "Some of these results are doubtful; see the notes after them.", "zero_of_the_shifts": "The blank only adds HfO₂ to HfO₂, which should shift nothing, yet its vacuum step lies 0.26 ± 0.05 V from that of the stack with no layer, for an unknown cause. So the zero of these shifts is unsure by about that much, and those from the blank were mostly more negative than the measured ones.", "threshold_shift_of_all_cells_V": {"mean": -0.418, "standard_error": 0.075, "cells": 128, "mean_from_the_stack_with_no_layer": -0.153}, "r2SCAN": {"vacuum_step_hafnia_less_silica_eV": -1.609, "slab_gap_eV": 3.021, "highest_filled_state_shares": {"Si": 0.02, "O": 0.95, "Hf": 0.0, "Pm": 0.03, "W": 0.0}, "lowest_empty_state_shares": {"Si": 0.02, "O": 0.4, "Hf": 0.0, "Pm": 0.02, "W": 0.56}, "threshold_shift_V": -0.224, "largest_force_left_eV_per_angstrom": 0.271, "dopants": {"Pm": {"effective_coordination_number": 5.29, "oxygen_bond_angstrom": 2.376, "share_of_its_oxygens_on_Si": 0.56, "share_of_its_oxygens_on_Hf": 0.69}, "W": {"effective_coordination_number": 4.63, "oxygen_bond_angstrom": 1.839, "share_of_its_oxygens_on_Si": 0.4, "share_of_its_oxygens_on_Hf": 0.4}}, "Si_O_Si_bridges": 36, "oxygens_on_one_Si": 24, "O_O_bonds": 0}, "structure_from_the_learned_potentials": {"cell_angstrom": [10.5, 10.5, 30.0], "elements": "Si O O O O Si O Si O O O O O O O O Si O O O O Si Si O Si Si Si Si O O O O O O O O O Si O O O Si Si O O O Si O Si Si Si Si O O Si O O O O O O O Si Si O O Si Si O Si O O Hf O O O Hf O O Hf O Hf Hf Hf O O O Hf Hf Hf O O O O O O O O O O O Hf O Hf Hf O O O Hf Hf O Hf O Hf O O O O O Hf Hf O O O O O Hf O O O O Hf Hf O Hf O O O O O O O Hf Hf O O O Pm O Pm O O W W O O O Pm O O Pm Pm O O Pm O O", "tags": "11111001100110100000000001110111011111111100100110011011011010110000000121211111112121121212121212212222112111111121222221222111221221112222122211111111111111111111111", "positions_angstrom": [[1.447, 9.256, 11.281], [7.118, 10.028, 15.998], [8.538, 7.525, 12.615], [2.814, 8.636, 11.838], [8.159, 1.058, 17.946], [8.188, 0.898, 6.927], [1.486, 5.811, 5.278], [3.98, 7.74, 17.378], [7.401, 4.998, 12.026], [5.612, 6.841, 7.274], [10.018, 4.666, 8.537], [4.804, 3.075, 11.772], [8.438, 3.551, 10.132], [2.063, 1.444, 7.898], [8.66, 8.983, 10.523], [3.98, 1.221, 5.949], [5.26, 0.381, 6.52], [0.76, 6.857, 7.593], [5.217, 0.581, 8.121], [10.128, 4.132, 6.031], [8.543, 2.496, 7.254], [6.962, 6.324, 8.073], [1.515, 7.2, 6.187], [6.756, 0.891, 6.115], [4.861, 9.972, 9.229], [1.763, 3.974, 10.935], [9.589, 2.483, 10.679], [0.42, 10.311, 13.902], [9.312, 0.175, 5.953], [0.84, 1.234, 14.536], [2.599, 4.475, 12.255], [2.627, 2.658, 10.439], [3.102, 7.544, 6.401], [0.739, 10.262, 12.316], [3.261, 2.528, 17.029], [4.29, 0.525, 10.347], [6.243, 9.403, 9.892], [4.5, 1.256, 13.82], [1.633, 10.194, 9.954], [10.31, 1.604, 9.478], [6.731, 5.531, 9.477], [7.303, 1.062, 16.505], [1.259, 4.335, 5.991], [4.125, 8.691, 8.536], [1.623, 5.246, 9.899], [7.865, 5.227, 7.208], [2.407, 1.551, 6.268], [1.123, 6.128, 13.953], [7.92, 5.054, 10.513], [0.943, 5.465, 8.414], [9.067, 4.085, 7.286], [7.708, 9.156, 9.212], [4.846, 9.145, 17.187], [0.387, 9.993, 7.817], [9.352, 7.612, 11.204], [0.983, 3.013, 18.377], [1.448, 0.438, 5.572], [8.791, 1.644, 11.797], [8.187, 1.986, 15.51], [7.754, 7.709, 8.506], [0.282, 3.423, 11.325], [8.077, 10.421, 8.272], [3.825, 1.838, 11.206], [0.068, 4.297, 18.004], [0.643, 8.482, 5.634], [5.111, 9.277, 6.196], [0.287, 9.986, 6.194], [4.492, 8.036, 7.079], [2.027, 2.975, 5.534], [0.948, 0.635, 8.818], [1.867, 4.512, 7.494], [7.77, 8.252, 18.473], [8.573, 9.753, 23.184], [8.954, 2.779, 20.924], [4.692, 9.746, 24.67], [5.814, 6.613, 20.445], [0.17, 1.785, 20.904], [3.889, 0.947, 18.979], [0.432, 5.579, 18.829], [7.422, 7.882, 20.466], [2.791, 7.621, 16.298], [3.928, 0.616, 16.89], [0.738, 0.992, 24.28], [4.229, 7.994, 20.59], [7.458, 1.004, 22.9], [8.723, 6.489, 21.037], [0.418, 7.966, 11.106], [5.99, 0.999, 24.294], [6.949, 6.43, 13.57], [3.33, 6.237, 23.189], [4.257, 2.76, 20.851], [1.883, 9.739, 24.708], [5.833, 9.259, 20.43], [4.692, 6.241, 24.671], [3.309, 6.206, 21.108], [1.885, 6.236, 24.708], [7.465, 6.966, 15.437], [7.138, 6.253, 24.722], [1.887, 2.738, 24.707], [0.297, 8.417, 18.784], [4.742, 4.496, 22.706], [0.74, 7.99, 24.285], [4.738, 0.994, 22.708], [0.739, 4.489, 24.284], [1.031, 8.736, 16.726], [3.391, 9.747, 21.138], [4.695, 2.748, 24.663], [6.056, 1.088, 13.36], [6.746, 8.203, 16.707], [9.311, 9.763, 18.799], [0.436, 4.419, 16.33], [4.98, 0.698, 20.628], [6.708, 1.347, 20.154], [2.885, 2.754, 19.118], [9.985, 1.004, 22.697], [1.758, 2.799, 20.846], [9.99, 7.998, 22.701], [4.742, 7.989, 22.712], [9.942, 9.753, 24.655], [5.989, 4.499, 24.296], [8.576, 6.252, 23.189], [1.252, 9.097, 14.67], [7.46, 8.001, 22.904], [7.138, 2.75, 24.716], [7.135, 9.75, 24.713], [2.079, 10.39, 17.076], [4.9, 4.728, 20.492], [8.682, 9.464, 20.832], [2.212, 0.989, 22.892], [9.944, 6.247, 24.662], [9.89, 9.894, 16.86], [8.574, 2.753, 23.185], [3.328, 9.74, 23.191], [3.773, 4.498, 18.842], [7.771, 2.732, 19.283], [3.323, 7.747, 18.838], [9.987, 4.501, 22.7], [2.216, 7.988, 22.899], [7.46, 4.506, 22.905], [2.212, 4.489, 22.894], [0.067, 0.688, 19.362], [9.946, 2.749, 24.657], [5.991, 7.996, 24.298], [3.328, 2.741, 23.186], [9.065, 3.731, 18.011], [4.352, 2.797, 14.383], [9.084, 6.218, 10.437], [4.868, 4.151, 16.51], [8.96, 5.089, 14.238], [3.435, 7.935, 13.814], [6.081, 4.612, 14.29], [4.935, 5.971, 12.544], [10.399, 5.708, 15.093], [4.247, 4.453, 13.198], [5.211, 6.712, 17.07], [9.328, 10.091, 14.057], [3.525, 5.184, 14.672], [0.057, 1.609, 16.517], [5.892, 8.15, 13.619], [10.2, 7.13, 16.113], [7.643, 2.952, 13.415], [7.556, 9.824, 12.882], [6.398, 4.1, 19.324], [4.094, 0.149, 14.916], [0.539, 6.923, 20.541], [5.85, 1.745, 16.825], [3.42, 1.12, 12.61]]}, "structure_after_r2SCAN": {"cell_angstrom": [10.5, 10.5, 30.0], "elements": "Si O O O O Si O Si O O O O O O O O Si O O O O Si Si O Si Si Si Si O O O O O O O O O Si O O O Si Si O O O Si O Si Si Si Si O O Si O O O O O O O Si Si O O Si Si O Si O O Hf O O O Hf O O Hf O Hf Hf Hf O O O Hf Hf Hf O O O O O O O O O O O Hf O Hf Hf O O O Hf Hf O Hf O Hf O O O O O Hf Hf O O O O O Hf O O O O Hf Hf O Hf O O O O O O O Hf Hf O O O Pm O Pm O O W W O O O Pm O O Pm Pm O O Pm O O", "tags": "11111001100110100000000001110111011111111100100110011011011010110000000121211111112121121212121212212222112111111121222221222111221221112222122211111111111111111111111", "positions_angstrom": [[1.394, 9.297, 11.333], [6.964, 9.928, 15.725], [8.242, 7.524, 12.626], [2.734, 8.611, 11.892], [7.93, 0.932, 17.737], [8.188, 0.898, 6.927], [1.486, 5.811, 5.278], [3.772, 7.619, 17.272], [7.341, 4.881, 12.016], [5.612, 6.841, 7.274], [10.018, 4.666, 8.537], [4.78, 3.087, 11.744], [8.45, 3.575, 10.071], [2.063, 1.444, 7.898], [8.598, 9.006, 10.556], [3.98, 1.221, 5.949], [5.26, 0.381, 6.52], [0.76, 6.857, 7.593], [5.217, 0.581, 8.121], [10.128, 4.132, 6.031], [8.543, 2.496, 7.254], [6.962, 6.324, 8.073], [1.515, 7.2, 6.187], [6.756, 0.891, 6.115], [4.861, 9.972, 9.229], [1.764, 4.012, 10.884], [9.604, 2.522, 10.649], [0.313, 10.352, 13.817], [9.312, 0.175, 5.953], [0.58, 1.245, 14.566], [2.592, 4.509, 12.211], [2.634, 2.717, 10.356], [3.102, 7.544, 6.401], [0.802, 10.446, 12.285], [3.165, 2.428, 16.926], [4.273, 0.538, 10.322], [6.224, 9.391, 9.889], [4.37, 1.247, 13.747], [1.602, 10.148, 9.943], [10.321, 1.624, 9.458], [6.729, 5.539, 9.482], [7.135, 0.966, 16.277], [1.259, 4.335, 5.991], [4.125, 8.691, 8.536], [1.639, 5.308, 9.885], [7.865, 5.227, 7.208], [2.407, 1.551, 6.268], [1.124, 6.143, 13.905], [7.906, 5.046, 10.522], [0.943, 5.465, 8.414], [9.067, 4.085, 7.286], [7.696, 9.159, 9.221], [4.624, 9.018, 17.032], [0.387, 9.993, 7.817], [9.22, 7.666, 11.299], [0.938, 2.962, 18.217], [1.448, 0.438, 5.572], [8.815, 1.732, 11.793], [8.102, 1.868, 15.342], [7.754, 7.709, 8.506], [0.295, 3.473, 11.271], [8.077, 10.421, 8.272], [3.791, 1.863, 11.138], [-0.021, 4.228, 17.921], [0.643, 8.482, 5.634], [5.111, 9.277, 6.196], [0.287, 9.986, 6.194], [4.492, 8.036, 7.079], [2.027, 2.975, 5.534], [0.948, 0.635, 8.818], [1.867, 4.512, 7.494], [7.512, 8.191, 18.23], [8.51, 9.569, 23.052], [8.864, 2.625, 20.835], [4.629, 9.562, 24.539], [5.73, 6.444, 20.258], [0.028, 1.565, 20.738], [3.829, 0.81, 18.836], [0.242, 5.477, 18.828], [7.303, 7.72, 20.219], [2.55, 7.534, 16.221], [3.769, 0.511, 16.752], [0.675, 0.808, 24.149], [4.142, 7.812, 20.468], [7.395, 0.82, 22.769], [8.628, 6.368, 20.874], [0.284, 8.045, 11.344], [5.927, 0.815, 24.163], [6.892, 6.225, 13.632], [3.267, 6.053, 23.058], [4.147, 2.593, 20.742], [1.82, 9.555, 24.577], [5.752, 9.096, 20.346], [4.629, 6.057, 24.54], [3.275, 6.022, 20.989], [1.822, 6.053, 24.577], [7.401, 6.531, 15.539], [7.075, 6.069, 24.591], [1.824, 2.554, 24.576], [0.092, 8.388, 18.578], [4.679, 4.313, 22.575], [0.678, 7.806, 24.154], [4.676, 0.81, 22.577], [0.676, 4.306, 24.153], [0.856, 8.754, 16.578], [3.303, 9.576, 21.006], [4.632, 2.565, 24.532], [5.954, 1.099, 13.336], [6.458, 8.002, 16.344], [9.021, 9.665, 18.535], [0.346, 4.469, 16.273], [4.894, 0.536, 20.492], [6.641, 1.158, 20.031], [2.81, 2.616, 18.988], [9.922, 0.82, 22.566], [1.64, 2.521, 20.682], [9.927, 7.814, 22.57], [4.68, 7.805, 22.58], [9.88, 9.569, 24.524], [5.926, 4.315, 24.165], [8.513, 6.069, 23.058], [1.17, 9.106, 14.549], [7.398, 7.817, 22.772], [7.075, 2.566, 24.585], [7.072, 9.567, 24.582], [1.884, 10.394, 16.996], [4.834, 4.561, 20.369], [8.653, 9.245, 20.61], [2.149, 0.805, 22.761], [9.881, 6.064, 24.531], [9.7, 9.871, 16.645], [8.511, 2.57, 23.054], [3.265, 9.556, 23.06], [3.744, 4.341, 18.71], [7.712, 2.55, 19.176], [3.165, 7.622, 18.751], [9.924, 4.317, 22.569], [2.153, 7.804, 22.768], [7.397, 4.322, 22.774], [2.149, 4.305, 22.763], [-0.3, 0.707, 19.081], [9.883, 2.565, 24.526], [5.928, 7.813, 24.167], [3.265, 2.557, 23.055], [9.018, 3.537, 17.872], [4.136, 2.768, 14.331], [9.043, 6.241, 10.54], [4.69, 4.01, 16.374], [8.962, 4.982, 14.071], [3.141, 7.75, 13.843], [6.011, 4.4, 14.222], [4.925, 5.988, 12.574], [10.333, 5.692, 14.98], [4.218, 4.427, 13.153], [4.963, 6.559, 16.912], [9.255, 9.943, 13.815], [3.494, 5.173, 14.646], [-0.188, 1.574, 16.541], [5.783, 7.954, 14.17], [10.018, 7.151, 15.896], [7.606, 2.844, 13.306], [7.254, 9.667, 13.254], [6.368, 3.919, 19.258], [3.953, 0.085, 14.784], [0.275, 7.014, 20.354], [5.692, 1.662, 16.576], [3.326, 1.154, 12.514]]}, "notes_on_the_results": {"known_limit": "Where our DFT code holds a lanthanide's 4f shell in the core, it uses pslibrary's PAW files with an added f projector. That projector was set by agreement with VASP, so a repeat in VASP isn't wholly independent. "}, "run_times": ["melt and quench of 2 cells with the learned potential PET-MAD, 64 runs (167 atoms): 3,200 to 5,192 s each on 4 vCPUs (AMD EPYC, Intel Xeon).", "r²SCAN relaxation in our DFT code, 128 runs (167 atoms): 168 to 844 s each on 16 vCPUs (AMD EPYC, Intel Xeon).", "HSE06 single point in our DFT code, 4 runs (167 atoms): 476 to 1,114 s each on 16 vCPUs (AMD EPYC, Intel Xeon)."]}